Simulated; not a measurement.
{"formula": "LiBaGaAs2", "space_group": "C2/m", "property": "orbital make-up of the electronic states", "method": {"name": "r²SCAN, with Löwdin's projections of the states", "program": "our DFT code", "known_error": "In our tests on 61 crystals, our DFT code and VASP agreed within 0.05 eV on a centre and 1 point on a share nine times in ten, but another choice of orbitals often changes a share by 10 to 60% of itself, and typically moves a centre by 0.1 eV, or by 0.3 for an early metal's d and 0.7 for a metal's p."}, "notes": ["Our DFT code projects the states on free atoms' orbitals, made orthogonal by Löwdin's method, and our own script averages over energy, so counts and shares are approximate.", "A shell's centre is the mean energy of the middle 80% of its filled states, over all its element's atoms, and its marks are the means around their 10% and 90% points. Its count includes its share of the bonds, so a formally empty shell has one too.", "Energies are from the valence-band top, and states are counted down to −17 eV. A shell may have gaps between its marks, so its centre is a mean and needn't be a level. Weight in a distant band can pull a mark far out, and the centre too.", "The shares of the highest filled and the lowest empty state are means over any states that are degenerate with them. Those within 0.3 eV can differ, since a flatter band nearby can outweigh that state.", "The rest of the states lies in shells that aren't named, such as most elements' outer s, or in no orbital, as between the atoms. Most metals' empty p shells aren't projected on, so their neighbours' counts and shares take in part of that weight.", "The empty d shell of Ba is projected on for the shares, and not for the counts.", "The d shell of Ba is wide enough to take in part of the neighbours' states, so its weight in the filled states can be too high.", "These states are calculated without spin–orbit coupling, which would split Ba 5p."], "values": {"filled_shells": {"Ba 5p": {"electrons_per_atom": 6.0, "centre_eV": -13.78, "lower_mark_eV": -14.1, "upper_mark_eV": -13.1}, "Ga 4s": {"electrons_per_atom": 1.1, "centre_eV": -6.95, "lower_mark_eV": -11.4, "upper_mark_eV": -4.7}, "Ga 4p": {"electrons_per_atom": 2.0, "centre_eV": null, "lower_mark_eV": null, "upper_mark_eV": -1.8}, "As 4s": {"electrons_per_atom": 1.6, "centre_eV": -10.31, "lower_mark_eV": -11.8, "upper_mark_eV": -6.6}, "As 4p": {"electrons_per_atom": 4.3, "centre_eV": -2.15, "lower_mark_eV": -5.0, "upper_mark_eV": -0.8}}, "shares_within_0.3_eV_of_the_valence_band_top_percent": {"As 4p": 90, "Ba 5d": 5, "Ga 4p": 2, "the rest": 3}, "shares_within_0.3_eV_of_the_conduction_band_bottom_percent": {"Ba 5d": 31, "As 4p": 21, "Ga 4s": 18, "Ga 4p": 13, "As 4s": 9, "the rest": 8}, "shares_of_the_highest_filled_state_percent": {"As 4p": 94, "Ba 5d": 2, "Ga 4p": 1, "the rest": 3}, "shares_of_the_lowest_empty_state_percent": {"Ba 5d": 33, "As 4p": 21, "Ga 4s": 18, "Ga 4p": 14, "As 4s": 7, "the rest": 8}}, "structure": {"cell": {"a": 13.263, "b": 4.212, "c": 10.232, "beta": 122.23}, "sites": [["Li", "4i", 0.1437, 0, 0.4295], ["Ba", "4i", 0.3175, 0, 0.8499], ["Ga", "4i", 0.4663, 0, 0.3188], ["As", "4i", 0.0541, 0, 0.8406], ["As", "4i", 0.3378, 0, 0.4258]], "relaxed_in": "r²SCAN", "starting_structure": "a calculated one from the Alexandria database"}, "ground_state": {"method": "r²SCAN", "program": "our DFT code", "energy_above_hull_meV_per_atom": 0, "magnetic_order": "none"}, "notes_on_the_results": {"notes": ["Part of Ga 4p lies far down, among the s bands, which pull its lower mark down to −10.8 eV, and can pull its centre too, which comes out at −4.70 eV, so neither is given as a value.", "The highest energy at which Ba 5p holds most of the states is −13.52 eV, and the next band begins 1.55 eV above that.", "The remaining notes are on the crystal's structure and ground state.", "At its size, the gap in r²SCAN is typically 20 to 40% too narrow, by our tests, and can be under half the real one."]}, "run_times": {"this_property": ["Our DFT code, r²SCAN single point with density of states, 2 runs (10 atoms, 8×8×8 k-mesh, 14×14×14 k-mesh for the density of states): 80 s to 2.0 min each on 16 vCPUs (Intel Xeon).", "Of these, the runs added for the analysis of the shells (methods run: r²SCAN) used 21 vCPU-minutes.", "Of these, the runs added for the analysis of the band edges (methods run: r²SCAN) used 32 vCPU-minutes.", "A calculation may also rest on runs that weren't added for it."]}}